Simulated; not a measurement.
{"fragment": "CHNHC", "formula": "C2H2N", "face": "Ru(10-11)", "about": "Part of a network of reactions for the thermal atomic layer deposition of Ru on itself. The slab was cut from the crystal at rev-vdW-DF2's lattice (a = 2.711, c = 4.276 Å), and is 6.5 Å thick, with its lowest 50% of atoms held. In rev-vdW-DF2 its surface energy is 10% above that of the lowest face that was tried, (0001). In rev-vdW-DF2's tests of this slab with Cl, CO and an adatom, a finer k-mesh than the energies' moved an energy of adsorption by up to 0.02 eV (1.0%), a wider cell (where the site was the same) by 0.008 eV (0.4%), and more held layers by 0.09 eV (4.8%), where the percentages are of those energies' mean size.", "method": "Plane-wave PAW DFT. rev-vdW-DF2 made the structures and vibrations, from starts that learned potentials proposed, and r²SCAN+rVV10, optB88-vdW and RPBE are single points on those structures. optB88-vdW is close kin to rev-vdW-DF2, so their agreement shows little, and RPBE has no dispersion, so it binds large fragments too weakly. A star marks what is adsorbed. Each fragment is alone in its cell on a clean face, where a film that grows is crowded and rough. Energies are electronic, with no zero-point energy unless they say so. The slab is Ru56, with its lowest 28 atoms held, in a cell of 0.93 nm² by 22.5 Å, with a dipole correction. Its k-mesh is 2×2 shifted for structures and 3×3 for energies, which are extrapolated from a Gaussian smearing of 0.2 eV. Each energy had a search for lower electronic states. rev-vdW-DF2's also tested for a magnet, and the other methods have spin only where it found one. Free molecules and solids were relaxed in rev-vdW-DF2 too, in cells and meshes of their own, and each method has one cutoff for them and the slab. Atoms count as bonded within 1.22 times the sum of their covalent radii plus 0.1 Å, and hollows of different stacking aren't told apart. Wavenumbers are with the slab held still, so by the reduced mass the stretch of a bond to one of its atoms is too low, by up to about half where that atom is much the lighter.", "search": "The learned potential PET-MAD relaxed 112 starts, which were made by docking it at random sites. It then tried 64 changes to the lowest. Another learned potential relaxed 144 more starts. DFT relaxed 4 of the proposed structures.", "known_errors": ["Against 9 binding energies of H, O and small molecules on Ru, Rh and Ir, derived from measurements, the mean absolute error was 0.33 eV (29% of the mean size) in rev-vdW-DF2, 0.49 (43%) in r²SCAN+rVV10, 0.33 (29%) in optB88-vdW and 0.29 (25%) in RPBE. In rev-vdW-DF2, all of them were too strong. RPBE's error is mostly that of NH₃ and two alkanes, which it binds too weakly or not at all. In rev-vdW-DF2, 7 differences between them of over 0.2 eV (0.61 on average) were 25% off, and 100% had the right sign. So rev-vdW-DF2 missed our pass mark (0.2 eV and 25%, with differences under 50% off and 85% right in sign). Trends between faces are barely tested. No measured case had a halogen, a precursor or a large ligand, or was on Mo or a compound.", "A random 75 early fragments were searched again, about three times as hard and from another seed. In rev-vdW-DF2 that found a state over 0.1 eV lower (3% of a mean formation energy) in 6 of them, by at most 0.8 eV. The larger ones among them had had about 50 to 65 starts on PET-MAD, where later ones have 112."], "first_starts_that_became_something_else_on_PET-MAD": {"CNHC* + H*": 6, "CNH* + CH*": 3, "CHNC* + H*": 3, "CH* + CN* + H*": 1}, "formation_energy_eV": {"reaction": "2 CH4(g) + NH3(g) → CHNHC* + 4.5 H2(g)", "rev-vdW-DF2": 1.97, "r²SCAN+rVV10": 2.22, "optB88-vdW": 2.16, "RPBE": 3.23, "range": "1.26 eV, 53% of their mean size (0.25 eV without RPBE)", "signs": "agree"}, "in_rev-vdW-DF2": {"bonded": "C to 4 Ru; N to 1 Ru; C to 2 Ru", "bonds_to_the_slab_Å": {"C1–Ru(s)": [2.1, 2.12, 2.12, 2.18], "N2–Ru(s)": [2.24], "C4–Ru(s)": [2.07, 2.1]}, "own_bonds_Å": {"C1–N2": 1.42, "N2–H3": 1.03, "N2–C4": 1.46, "C4–H5": 1.1}, "bader_charge_e": -0.81, "bader_charges_e": {"C1": -0.2, "N2": -1.03, "H3": 0.4, "C4": -0.04, "H5": 0.05}, "work_function_eV": {"clean": 5.2, "with_it": 4.54}, "d_band_centre_of_the_bonded_atoms_when_clean_eV": -1.38, "largest_move_of_a_slab_atom_Å": 0.09, "wavenumbers_cm-1": "232 271 351 374 447 510 573 641 664 900 1010 1138 1304 2969 3310", "poses_and_their_eV_above_it_on_the_structures_mesh": [["C to 4 Ru; N to 1 Ru; C to 2 Ru", 0.0], ["C to 3 Ru; N to 1 Ru; C to 2 Ru", 0.16]], "structure_Å": "C1 0.00 0.00 0.79; N2 1.02 0.32 1.73; H3 0.87 0.85 2.59; C4 2.12 -0.62 1.51; H5 2.44 -1.14 2.42; Ru(s) 1.27 1.36 -0.24; Ru(s) 1.28 -1.42 -0.25; Ru(s) -1.43 1.34 0.03; Ru(s) -1.40 -1.41 0.06; Ru(s) 3.50 -0.04 0.08"}, "run_times": ["a search for a fragment's poses with the learned potential PET-MAD (61 atoms): 514 s on 16 vCPUs (Intel Xeon).", "relaxations with a learned potential, and not DFT (61 atoms): 20 s on one shared H100.", "rev-vdW-DF2 relaxation of a slab, 5 runs (56 to 61 atoms): 27 to 346 s each on 16 vCPUs (AMD EPYC, Intel Xeon).", "rev-vdW-DF2 single point on a slab, with a search for lower electronic states, 3 runs (56 to 61 atoms): 19 to 218 s each on 16 vCPUs (AMD EPYC).", "r²SCAN+rVV10 single point on a slab, with a search for lower electronic states, 2 runs (56 to 61 atoms): 134 to 220 s each on 16 vCPUs (AMD EPYC, Intel Xeon).", "optB88-vdW single point on a slab, with a search for lower electronic states, 2 runs (56 to 61 atoms): 45 to 66 s each on 16 vCPUs (AMD EPYC, Intel Xeon).", "RPBE single point on a slab, with a search for lower electronic states, 2 runs (56 to 61 atoms): 33 to 65 s each on 16 vCPUs (AMD EPYC, Intel Xeon).", "rev-vdW-DF2 force constants of an adsorbate by finite differences in the DFT code (61 atoms): 693 s on 16 vCPUs (Intel Xeon)."]}